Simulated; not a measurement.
{"formula": "La4FeSb2S10", "space_group": "Pbcm", "property": "a calculation that gave no result", "of": "relaxed structure and ground state", "method": {"name": "rVV10", "program": "VASP 6.6.1", "in_general": "The crystal is relaxed with density functional theory in VASP, a plane-wave PAW code, using rVV10, a nonlocal van der Waals functional, with spin. DFT starts from a learned potential's guess (PET-MAD or PET-OMat) where that lies near the starting structure, and from the starting structure too where the guess goes far. A few collinear magnetic orders are tried wherever a moment survives, and the relaxation keeps the starting symmetry unless such an order lowers it. All this is at 0 K, for perfectly ordered crystals, without zero-point energy, spin–orbit coupling or a Hubbard U. VASP gives the energies, forces and stresses, and our own optimiser moves the atoms and the cell, with the stress corrected for the finite cutoff."}, "notes": ["Its times may leave out other runs that it had begun."], "structure": {"relaxed_in": null, "starting_structure": "a measured one from the Crystallography Open Database", "before_relaxation": {"space_group": "Pbcm", "cell": {"a": 15.066, "b": 7.59, "c": 13.341}, "sites": [["La", "4c", 0.1226, 0.25, 0], ["La", "4c", 0.627, 0.25, 0], ["La", "4d", 0.1897, 0.6206, 0.25], ["La", "4d", 0.4372, 0.377, 0.25], ["Fe", "4c", 0.3756, 0.25, 0], ["Sb", "4d", 0.0354, 0.9549, 0.25], ["Sb", "4d", 0.2842, 0.0488, 0.25], ["S", "4d", 0.125, 0.2397, 0.25], ["S", "4d", 0.3734, 0.7597, 0.25], ["S", "8e", 0.0436, 0.5775, 0.1047], ["S", "8e", 0.2082, 0.5843, 0.6052], ["S", "8e", 0.2897, 0.0763, 0.6024], ["S", "8e", 0.4647, 0.0863, 0.1049]]}}, "notes_on_the_results": {"notes": ["It was stopped before it finished."]}, "run_times": {"this_calculation": ["The learned potential PET-OMat, first guess at the structure, which DFT may not use (68 atoms): 11 s on 4 vCPUs (AMD EPYC).", "VASP, rVV10 single point (68 atoms, 4 k-points, spin-polarised, light settings): 4.4 h on 32 vCPUs (Intel Xeon).", "The learned potential PET-OMat, finite-difference Hessian to precondition DFT's relaxation (68 atoms): 18 s on 4 vCPUs (Intel Xeon).", "VASP, rVV10 relaxation, unfinished (68 atoms, 16 k-points, spin-polarised): 10 h on 32 vCPUs (AMD EPYC).", "Together these used 462 vCPU-hours."]}}